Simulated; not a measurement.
{"formula": "V5O9", "space_group": "P1", "property": "Bader charges", "method": {"name": "r²SCAN+U (U = 1 eV on V), with Bader's analysis of the density", "program": "our DFT code", "known_error": "In our tests on over 100 crystals, our DFT code's and VASP's mean charges of an element differed by 0.01 e in the median, and by about 0.3 e at most, in perchlorates, where our DFT code's match a calculation with all the electrons."}, "notes": ["Sites are numbered by element in the order of the structure's list, and are given only where an element's atoms differ by 0.05 e or more.", "A Bader charge is not an oxidation state: in a salt it's usually smaller, and in an alloy it also counts how the atoms share the space.", "Our own script averages the atoms' charges, and gives any maximum of the density on a bond between two like atoms of a non-metal or metalloid to those atoms.", "The remaining notes are on the crystal's structure and ground state.", "In our tests on oxides, the gap in r²SCAN with a U missed measured ones by 0.5 eV on average, and was about as often too wide as too narrow.", "r²SCAN+U can choose the wrong magnetic order, or give one to a crystal that really has none."], "structure": {"cell": {"a": 5.526, "b": 6.953, "c": 8.396, "alpha": 70.44, "beta": 74.4, "gamma": 71.83}, "sites": [["V", "1a", 0, 0, 0], ["V", "1a", 0.0072, 0.4935, 0.0093], ["V", "1a", 0.2795, 0.1852, 0.5772], ["V", "1a", 0.2785, 0.6793, 0.5817], ["V", "1a", 0.5436, 0.8615, 0.161], ["V", "1a", 0.5555, 0.3557, 0.1603], ["V", "1a", 0.6389, 0.3403, 0.7796], ["V", "1a", 0.6372, 0.8236, 0.7958], ["V", "1a", 0.9133, 0.0202, 0.3887], ["V", "1a", 0.9241, 0.5321, 0.3704], ["O", "1a", -0.0056, 0.6831, 0.7843], ["O", "1a", 0.0219, 0.7202, 0.4483], ["O", "1a", 0.1831, 0.9818, 0.5077], ["O", "1a", 0.2153, 0.9748, 0.1641], ["O", "1a", 0.2507, 0.9916, 0.8274], ["O", "1a", 0.2896, 0.3678, 0.3512], ["O", "1a", 0.3301, 0.3797, 1.0036], ["O", "1a", 0.3651, 0.3745, 0.6667], ["O", "1a", 0.5252, 0.6401, 0.7231], ["O", "1a", 0.5525, 0.674, 0.3842], ["O", "1a", 0.5891, 0.6455, 0.047], ["O", "1a", 0.6513, 0.029, 0.5602], ["O", "1a", 0.6863, 0.0276, 0.9107], ["O", "1a", 0.6978, 0.0438, 0.2175], ["O", "1a", 0.8574, 0.3096, 0.9497], ["O", "1a", 0.8726, 0.3309, 0.2594], ["O", "1a", 0.8977, 0.3305, 0.6093], ["O", "1a", 0.9623, 0.7158, 0.1194]], "relaxed_in": "r²SCAN+U (U = 1 eV on V)", "starting_structure": "a calculated one from the Materials Project"}, "values": {"mean_charges_e": {"V": 2.11, "O": -1.17}, "charges_of_unlike_sites_e": {"V1": 2.17, "V2": 2.16, "V3": 2.05, "V4": 2.21, "V5": 2.17, "V6": 2.0, "V7": 2.15, "V8": 2.02, "V9": 2.16, "V10": 2.02, "O1": -1.16, "O2": -1.15, "O3": -1.17, "O4": -1.11, "O5": -1.11, "O6": -1.18, "O7": -1.09, "O8": -1.17, "O9": -1.15, "O10": -1.17, "O11": -1.23, "O12": -1.12, "O13": -1.24, "O14": -1.24, "O15": -1.23, "O16": -1.26, "O17": -1.11, "O18": -1.22}, "mean_basin_volumes_Å3": {"V": 7.4, "O": 11.7}}, "ground_state": {"method": "r²SCAN+U", "program": "our DFT code", "energy_above_hull_meV_per_atom": 0, "magnetic_order": "ferromagnetic"}, "run_times": {"this_property": ["Our DFT code, r²SCAN+U single point with Bader charges (28 atoms, 168 k-points, spin-polarised): 3.5 min on 16 vCPUs (AMD EPYC)."]}}